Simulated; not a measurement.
{"formula": "Ba4Zr3TiO12", "space_group": "I4mm", "property": "surface energy and band edges", "of": {"face": "(1 0 0)", "terminations": ["Ba4O4, with Zr3TiO8 at 2.08 Å beneath it as cut", "Zr3TiO8, with Ba4O4 at 2.08 Å beneath it as cut"]}, "method": {"name": "r²SCAN on a slab, with HSE06 for the band edges that are marked so", "program": "dft", "known_error": "In our tests on ten faces, ionisation energies were on average 0.4 eV off in HSE06 and 0.8 in r²SCAN, and up to 1.1 and 1.7 too low (MgO), and seven faces' affinities 0.3 and 0.4 eV off on average, and up to 0.9 and 1.2; the surface energy is untested."}, "notes": ["Those differ slightly, which adds to the error of any difference between the runs, and can by itself fail a check.", "The band edges are the crystal's own, and leave out the face's states in the gap, which either side may hold.", "The cut breaks 23.2 Ba–O (2.91 to 2.97 Å), 4.3 Zr–O (2.08 to 2.14 Å) and 1.4 Ti–O (2.01 Å) bonds per nm², for the two new faces together.", "The slab's two sides differ, so its energy and stress are their means, and any pair of numbers is in the order of the terminations.", "The slab is bare and stoichiometric. A learned potential (PET-OMat) chose its cut and starting positions, from which r²SCAN relaxed it, with its middle held. A reconstruction may have been missed.", "The remaining notes are on the crystal's structure and ground state.", "In a wide-gap oxide of Ti, V, Nb, Ta, Mo or W, the gap in r²SCAN is typically 0 to 15% below the measured edge of absorption, by our tests."], "values": {"mean_surface_energy_J_per_m2": 1.14, "ionisation_energy_eV": [3.73, 5.96], "electron_affinity_eV": [0.63, 2.86], "ionisation_energy_hse06_eV": [4.39, 6.58], "electron_affinity_hse06_eV": [0.24, 2.43], "filled_surface_states_above_valence_top_eV": 0.85, "mean_tensile_surface_stress_averaged_over_directions_N_per_m": 1.7, "outer_atoms_move_out_from_slab_middle_A": [{"O": -0.03, "Ba": -0.15}, {"Zr": -0.08, "Ti": -0.25, "O": {"least": -0.12, "greatest": -0.01}}]}, "structure": {"cell": {"a": 8.302, "c": 8.323}, "sites": [["Ba", "8c", 0.2495, 0.2495, 0], ["Zr", "2a", 0, 0, 0.2465], ["Zr", "4b", 0, 0.5, 0.2521], ["Ti", "2a", 0, 0, 0.7446], ["O", "2a", 0, 0, -0.0012], ["O", "2a", 0, 0, 0.5141], ["O", "4b", 0, 0.5, 0.0032], ["O", "8d", 0.2421, 0, 0.7533], ["O", "8d", 0.25, 0, 0.2558]], "relaxed_in": "r²SCAN", "starting_structure": "an ordered model of a disordered alloy, made by putting other elements into a structure from the Materials Project or the Crystallography Open Database and relaxing it with the learned potential PET-OMat", "slab": {"atoms": 100, "thickness_A": 20.8, "surface_cell": {"a": 8.3, "b": 8.32, "gamma": 90.0}}}, "ground_state": {"method": "r²SCAN", "program": "dft", "energy_above_hull_meV_per_atom": 10, "magnetic_order": "none"}, "run_times": {"this_property": ["The learned potential PET-OMat, first guess at the structure, which DFT may not use (20 atoms): 8 s on 4 vCPUs (AMD EPYC).", "The learned potential PET-OMat, screening and relaxations of candidate slabs, 5 runs (at most 128 atoms): from 66 s (1 face) to 6.8 min (13 faces) on 16 vCPUs (AMD EPYC), summing to 13 min.", "r²SCAN single point, 18 runs: from 16 s (40 atoms, 9 k-points, cell with vacuum) to 8.3 min (120 atoms, 40 k-points, cell with vacuum) on 16 vCPUs (AMD EPYC), summing to 24 min.", "r²SCAN single point, 6 runs: from 11 s (20 atoms, 45 k-points) to 26 s (20 atoms, 48 k-points) on 4 vCPUs (AMD EPYC), summing to 93 s.", "r²SCAN relaxation in a fixed cell, 4 runs (cell with vacuum): from 33 s (40 atoms, 9 k-points, 7 steps) to 74 s (100 atoms, 4 k-points, 9 steps) on 16 vCPUs (AMD EPYC), summing to 3.5 min.", "r²SCAN single point with band energies, 2 runs (9 k-points, cell with vacuum): 47 s (60 atoms, bands at 20 k-points) and 1.9 min (100 atoms, bands at 16 k-points) on 16 vCPUs (AMD EPYC).", "r²SCAN single point with band energies (20 atoms, 3×3×3 k-mesh, bands at 1 k-point): 9 s on 4 vCPUs (AMD EPYC).", "HSE06 single point with band energies (20 atoms, 3×3×3 k-mesh, bands at 1 k-point): 34 s on 16 vCPUs (AMD EPYC).", "HSE06 single point, 2 runs (4 k-points, cell with vacuum): 7.6 min (40 atoms) and 16 min (60 atoms) on 16 vCPUs (AMD EPYC).", "r²SCAN single point, 2 runs (100 atoms, cell with vacuum): 1.7 min (9 k-points) and 5.8 min (49 k-points) on 16 vCPUs (AMD EPYC).", "Together these used 20 vCPU-hours.", "These runs were for 7 cuts of its faces together."]}}